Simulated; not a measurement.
{"formula": "Ni5Si", "space_group": "Cmmm", "property": "phonon spectrum", "method": {"name": "harmonic phonons by finite displacements in r²SCAN", "program": "The DFT code for the forces and phonopy 4.13 for the interpolation, with our own scripts for the force constants and sums", "known_error": "In our tests on crystals that r²SCAN makes magnetic metals, the highest optical frequency at Γ, without any longitudinal shift, was typically 4% from the measured one and at worst 19% (12 crystals), but it gave a stable ferromagnet (hcp Co) a large imaginary mode in two programs."}, "notes": ["The force constants are from frozen waves at 21 distinct wavevectors, on a superlattice that is at least 13 Å across.", "The electrons are smeared by 0.15 eV, which weakens any anomaly that comes from the Fermi surface.", "The sums over the modes are given whether or not the crystal survives to each temperature, and leave out anharmonicity, thermal expansion, the electrons' part and the spins' part.", "The k-points can move a metal's low modes far: in our tests a denser mesh raised one by half in one metal, and made a large imaginary one real in another.", "The spectrum is that of this magnetic state, and weak moments that the real metal lacks could hide an instability.", "An instability that the Fermi surface causes between the calculated wavevectors could be missed, as could a weak one to a uniform strain.", "The Debye temperature is that of a Debye spectrum with the same mean frequency, and can lie far from the usual one, which rests on the sound waves.", "The dispersion's lines are in the reciprocal axes of the conventional cell, and run from Γ up to the wave that doubles the primitive cell. A point with * is interpolated, which is least sure for the lowest branches, and can make a real mode imaginary.", "Wavevectors q are in the reciprocal axes of the conventional cell. After ≡ comes the shortest equivalent one."], "caution": "The crystal's structure or ground state is in some doubt; see the notes after the results.", "structure": {"cell": {"a": 3.51, "b": 10.258, "c": 3.484}, "sites": [["Ni", "2a", 0, 0, 0], ["Ni", "4i", 0, 0.3347, 0], ["Ni", "4j", 0, 0.1631, 0.5], ["Si", "2c", 0.5, 0, 0.5]], "relaxed_in": "r²SCAN", "starting_structure": "a calculated one from the Alexandria database"}, "values": {"has_imaginary_modes": false, "highest_frequency_cm-1": 339, "optical_frequencies_at_gamma_cm-1": [184, 191, 192, 202, 214, 216, 239, 260, 261, 266, 269, 294, 312, 325, 333], "frequencies_at_zone_boundary_cm-1": {"q = (1, 0, 1/2) ≡ (0, 1, 1/2)": [97, 147, 155, 156, 168, 182, 199, 212, 213, 247, 252, 259, 274, 290, 302, 306, 309, 318], "q = (1, 0, 0) ≡ (0, 1, 0)": [114, 118, 121, 125, 174, 183, 210, 211, 213, 215, 252, 262, 264, 273, 290, 312, 328, 332], "q = (1/2, 1/2, 0)": [118, 151, 151, 162, 173, 178, 204, 207, 220, 239, 245, 257, 278, 283, 294, 309, 310, 325], "q = (1/2, 1/2, 1/2)": [119, 120, 128, 129, 178, 181, 193, 194, 200, 201, 222, 229, 279, 295, 325, 328, 337, 339], "q = (0, 0, 1/2)": [140, 142, 154, 165, 171, 189, 199, 202, 219, 219, 254, 257, 261, 284, 294, 310, 313, 319]}, "dispersion_cm-1": {"(ζ, 0, 0)": {"ζ = 0": [0, 0, 0, 184, 191, 192, 202, 214, 216, 239, 260, 261, 266, 269, 294, 312, 325, 333], "ζ = 1/4*": [87, 89, 133, 175, 189, 205, 206, 208, 213, 239, 252, 254, 265, 284, 300, 315, 318, 324], "ζ = 1/2": [120, 146, 148, 172, 181, 187, 190, 194, 227, 239, 247, 255, 279, 281, 295, 307, 312, 324], "ζ = 3/4*": [98, 110, 146, 148, 183, 199, 200, 202, 212, 240, 241, 267, 272, 277, 294, 304, 321, 321], "ζ = 1": [114, 118, 121, 125, 174, 183, 210, 211, 213, 215, 252, 262, 264, 273, 290, 312, 328, 332]}, "(0, ζ, 0)": {"ζ = 0": [0, 0, 0, 184, 191, 192, 202, 214, 216, 239, 260, 261, 266, 269, 294, 312, 325, 333], "ζ = 1/4*": [33, 33, 48, 175, 182, 198, 207, 213, 217, 242, 253, 257, 271, 272, 289, 316, 323, 332], "ζ = 1/2": [64, 65, 95, 160, 166, 204, 211, 212, 216, 237, 249, 254, 274, 279, 280, 320, 322, 332], "ζ = 3/4*": [92, 95, 139, 140, 146, 209, 209, 211, 212, 219, 252, 256, 271, 273, 286, 315, 327, 332], "ζ = 1": [114, 118, 121, 125, 174, 183, 210, 211, 213, 215, 252, 262, 264, 273, 290, 312, 328, 332]}, "(0, 0, ζ)": {"ζ = 0": [0, 0, 0, 184, 191, 192, 202, 214, 216, 239, 260, 261, 266, 269, 294, 312, 325, 333], "ζ = 1/8*": [46, 48, 71, 190, 190, 191, 193, 211, 219, 241, 243, 259, 277, 281, 291, 310, 322, 329], "ζ = 1/4": [88, 93, 133, 170, 187, 194, 201, 203, 217, 223, 245, 261, 282, 286, 294, 305, 318, 323], "ζ = 3/8*": [123, 131, 146, 176, 183, 188, 195, 207, 212, 213, 251, 261, 269, 286, 298, 304, 318, 318], "ζ = 1/2": [140, 142, 154, 165, 171, 189, 199, 202, 219, 219, 254, 257, 261, 284, 294, 310, 313, 319]}}, "density_of_states": {"bin_width_cm-1": 20, "percent_of_modes": [0, 0, 0, 1, 2, 4, 6, 6, 7, 10, 12, 9, 10, 6, 6, 11, 10]}, "mean_frequency_cm-1": 225, "mean_frequency_by_element_cm-1": {"Ni": 214, "Si": 278}, "debye_temperature_of_the_mean_frequency_K": 431, "widest_gap_cm-1": 0, "zero_point_energy_meV_per_atom": 41.8, "vibrational_free_energy_meV_per_atom": {"50 K": 42, "100 K": 40, "200 K": 28, "298 K": 6, "600 K": -103, "1000 K": -306}, "vibrational_entropy_J_per_K_mol_atoms": {"50 K": 1.1, "100 K": 5.9, "200 K": 17.1, "298 K": 25.7, "600 K": 42.2, "1000 K": 54.7}, "isochoric_heat_capacity_J_per_K_mol_atoms": {"50 K": 3.2, "100 K": 11.6, "200 K": 19.9, "298 K": 22.5, "600 K": 24.3, "1000 K": 24.7}, "isochoric_specific_heat_at_298_K_J_per_g_K": 0.419, "mean_on_site_force_constant_N_per_m": {"Ni": 174, "Si": 133}, "rms_displacement_along_one_axis_at_298_K_Å": {"Ni": 0.067, "Si": 0.071}, "rms_displacement_along_one_axis_at_0_K_Å": {"Ni": 0.039, "Si": 0.048}, "rms_displacement_by_axis_at_298_K_Å": {"Ni": {"a": 0.067, "b": 0.067, "c": 0.066}, "Si": {"a": 0.07, "b": 0.073, "c": 0.07}}}, "ground_state": {"method": "r²SCAN", "program": "dft", "energy_above_hull_meV_per_atom": 28, "magnetic_order": "ferromagnetic"}, "notes_on_the_results": {"notes": ["The zone's boundary is listed only where a wave doubles the cell. The softest mode there has 100% of its kinetic energy on Ni. Ni moves furthest.", "The spectrum has no gap wider than 6 cm⁻¹.", "The forces are those of its calculated ferromagnetic order at 0 K.", "The remaining notes are on the crystal's structure and ground state.", "DFT often gives a metal weak moments that the real one lacks, so this one's may not be real."]}, "run_times": {"this_property": ["r²SCAN single point (6 atoms, 1,536 k-points, spin-polarised): 1.7 min on 4 vCPUs (Intel Xeon).", "r²SCAN single point, 104 runs (spin-polarised): from 27 s (6 atoms, 1,536 k-points) to 9.5 min (24 atoms, 384 k-points) on 16 vCPUs, summing to 6.6 h.", "phonopy, phonon spectrum and thermal properties from given force constants (6 atoms): 3 s on 4 vCPUs (AMD EPYC).", "phonopy, phonon density of states from given force constants (6 atoms): 2 s on 4 vCPUs (AMD EPYC).", "phonopy, phonon dispersion from given force constants (6 atoms): 2 s on 4 vCPUs (AMD EPYC).", "Together these used 106 vCPU-hours."]}}